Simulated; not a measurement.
{"formula": "Si3N4", "space_group": "P6_3/m", "property": "a dopant's or impurity's charge states, levels and formation energy", "of": {"defect": "interstitial Ta"}, "series": ["Guests between the atoms in Si3N4 (P6_3/m)", "Ta between the atoms in different crystals"], "results": {"r²SCAN": {"method": {"name": "r²SCAN supercell at one k-point, searched from several starting structures in PBEsol, with more supplied afterwards, corrected for its size, and set against HSE06's band edges, with the energies of the states that are stable or nearly so from a larger supercell of 168 atoms", "program": "VASP 6.6.1 for the supercells and the alignment of the band edges, and our DFT code for the host's permittivities, gap in HSE06 and competing phases, with our own scripts for the search, the relaxations and the size correction", "known_error": "As it's run here, against 10 measured levels of interstitials (all in Si or Ge), this method was 0.08 eV off on average, or 7% of the gap (18% at worst), where guessing mid-gap is 27% off. Any that it didn't find in the gap (2) count as at its edge. That passed our mark. As it's run here, against 33 measured levels of 4d and 5d metals on a site (21 in Si or Ge), this method was 0.18 eV off on average, or 14% of the gap (35% at worst), and mostly too high, where guessing mid-gap is 26% off. Any that it didn't find in the gap (5) count as at its edge. That passed our mark. The tests of the method as it's run here weren't blind: the calculation, and our rules for which values count, were refined after results on those cases had been seen, though nothing was fitted to them. Formation energies were checked only for 8 interstitial 3d metals in Si, and were 0.43 eV (16%) from measured ones on average, and mostly too low.", "formation_energies": "They are VASP's, all lowered by 0.08 eV, which is our DFT code's difference from it on single points at a charge of +2, each with its own elements. That is because VASP's PAW files here are lighter."}, "values": {"host_band_gap_in_HSE06_eV": 5.77, "stable_charges": null, "transition_levels": [{"charges": "+4/+3", "above_valence_band_eV": 0.02, "below_conduction_band_eV": 5.75}, {"charges": "+3/+2", "above_valence_band_eV": 0.72, "below_conduction_band_eV": 5.04}, {"charges": "+2/+1", "above_valence_band_eV": 3.13, "below_conduction_band_eV": 2.64}, {"charges": "+1/0", "above_valence_band_eV": 3.7, "below_conduction_band_eV": 2.07}, {"charges": "0/-1", "above_valence_band_eV": null, "below_conduction_band_eV": null}, {"charges": "-1/-3", "above_valence_band_eV": null, "below_conduction_band_eV": null}, {"charges": "-3/-4", "above_valence_band_eV": 5.42, "below_conduction_band_eV": 0.35}, {"charges": "-4/-5", "above_valence_band_eV": 5.47, "below_conduction_band_eV": 0.29}], "formation_energy_with_fermi_level_at_valence_band_top_eV": {"+5": 1.02, "+4": 0.15, "+3": 0.17, "+2": 0.89, "+1": 4.02, "0": 7.72, "-1": null, "-2": 17.06, "-3": 21.46, "-4": 26.88, "-5": 32.35}, "formation_energy_with_fermi_level_in_mid_gap_eV": 6.66, "growth_for_these_energies": {"favours_the_defect": "most", "chemical_potentials_from_elements_at_0_K_eV": {"Ta": -0.8}, "in_equilibrium_with": ["solid Ta₅Si₃ from the Materials Project", "solid TaN from the Materials Project"]}, "unpaired_electrons": {"+4": 1, "+3": 2, "+2": 3, "+1": 2, "0": 1, "-1": 0, "-3": 0, "-4": 1, "-5": 0}, "capture_of_a_carrier": {"charge_before": 1, "captures": "hole", "zero_phonon_line_eV": 3.13, "relaxation_energy_eV": 0.65, "mean_phonon_energy_meV": 88, "huang_rhys_factor": 7.4, "classical_barrier_to_nonradiative_capture_eV": 2.35, "emission_peak_if_radiative_eV": 2.48, "emission_width_at_300_K_eV": 0.58}}, "bader_charges": {"method": "Bader's partition of r²SCAN's density in our DFT code, on VASP's structures and spins, in units of e. They are usually much smaller than formal charges.", "doubt": "For this defect, or for many in silicon, our DFT code warned of the partition, or left some electrons in basins without a nucleus. So all these charges may be far off.", "by_the_cell's_charge": {"+4": {"guest": 2.22, "nearest_neighbours": [{"element": "N", "count": 9, "mean_charge": -2.3, "in_the_perfect_crystal": -2.41}]}, "+3": {"guest": 1.93, "nearest_neighbours": [{"element": "Si", "count": 6, "mean_charge": 3.2, "in_the_perfect_crystal": 3.22}, {"element": "N", "count": 6, "mean_charge": -2.34, "in_the_perfect_crystal": -2.41}]}, "+2": {"guest": 1.44, "nearest_neighbours": [{"element": "Si", "count": 6, "mean_charge": 3.2, "in_the_perfect_crystal": 3.22}, {"element": "N", "count": 6, "mean_charge": -2.37, "in_the_perfect_crystal": -2.41}]}, "+1": {"guest": 1.04, "nearest_neighbours": [{"element": "Si", "count": 6, "mean_charge": 3.18, "in_the_perfect_crystal": 3.22}, {"element": "N", "count": 6, "mean_charge": -2.41, "in_the_perfect_crystal": -2.41}]}, "0": {"guest": 0.69, "nearest_neighbours": [{"element": "Si", "count": 6, "mean_charge": 3.14, "in_the_perfect_crystal": 3.22}, {"element": "N", "count": 6, "mean_charge": -2.43, "in_the_perfect_crystal": -2.41}]}, "−3": {"guest": 1.99, "nearest_neighbours": [{"element": "Si", "count": 1, "mean_charge": -0.82, "in_the_perfect_crystal": 3.22}, {"element": "N", "count": 4, "mean_charge": -2.21, "in_the_perfect_crystal": -2.41}]}, "−4": {"guest": 1.86, "nearest_neighbours": [{"element": "Si", "count": 1, "mean_charge": -0.92, "in_the_perfect_crystal": 3.22}, {"element": "N", "count": 4, "mean_charge": -2.23, "in_the_perfect_crystal": -2.41}]}, "−5": {"guest": 1.76, "nearest_neighbours": [{"element": "Si", "count": 1, "mean_charge": -0.84, "in_the_perfect_crystal": 3.22}, {"element": "N", "count": 4, "mean_charge": -2.24, "in_the_perfect_crystal": -2.41}]}}}, "second_code": {"method": "Our DFT code repeated the stable states in r²SCAN as single points on VASP's structures and spins, with its own PAW files and its own energies of the elements. It then searched each for a lower electronic state, with the spin free and the atoms held. The structures, the band edges, any change in a larger supercell and any hydrogen-like estimate are taken from the first calculation, so those aren't checked.", "levels_above_valence_band": {"(+4/+3)": {"VASP_eV": 0.02, "dft_eV": 0.07, "difference_as_percent_of_the_gap": 0.8}, "(+3/+2)": {"VASP_eV": 0.72, "dft_eV": 0.74, "difference_as_percent_of_the_gap": 0.3}, "(+2/+1)": {"VASP_eV": 3.13, "dft_eV": 3.17, "difference_as_percent_of_the_gap": 0.6}, "(+1/0)": {"VASP_eV": 3.7, "dft_eV": 3.71, "difference_as_percent_of_the_gap": 0.2}, "(−3/−4)": {"VASP_eV": 5.42, "dft_eV": 5.4, "difference_as_percent_of_the_gap": -0.3}, "(−4/−5)": {"VASP_eV": 5.47, "dft_eV": 5.45, "difference_as_percent_of_the_gap": -0.4}}, "formation_energy_from_the_elements_in_mid_gap": {"VASP_eV": 5.94, "dft_eV": 5.86, "difference_as_percent": -1.4}, "search_by_charge": {"+4": "It found no state more than 0.05 eV lower.", "+3": "It found no state more than 0.05 eV lower.", "+2": "It found no state more than 0.05 eV lower.", "+1": "It found no state more than 0.05 eV lower.", "0": "It found no state more than 0.05 eV lower.", "−3": "It found no state more than 0.05 eV lower.", "−4": "It found no state more than 0.05 eV lower.", "−5": "It found no state more than 0.05 eV lower."}}, "g0w0": {"method": "Our DFT code ran G₀W₀ from r²SCAN, without spin–orbit coupling, on the host's own cell, with a k-mesh of 5×2×2, and on the defect's closed shells, with the supercell's 84 sites and one k-point. A closed shell's quasiparticle gives the level with the atoms held, and our own code corrects that for the cell's size, taking its charge as a point. VASP's energy of the relaxation that follows is added where an electron leaves, and subtracted where one arrives. A level that takes several electrons at once is the mean of its steps. These levels weren't converged in the cell's size or checked against measurements, and a d or f level can depend strongly on the functional from which G₀W₀ starts.", "host's_gap_eV": 6.63, "levels": {"(−3/−4)": {"r²SCAN's_level_as_percent_of_HSE06's_gap": 94, "G₀W₀'s_level_above_its_valence_band_eV": 5.96, "as_percent_of_its_gap": 90, "steps": [{"from_charge": -3, "to_charge": -4, "G₀W₀'s_level_with_the_atoms_held_eV": 6.59, "r²SCAN's_relaxation_energy_eV": 0.87, "change_in_a_larger_supercell_eV": 0.24}]}, "(−4/−5)": {"r²SCAN's_level_as_percent_of_HSE06's_gap": 95, "G₀W₀'s_level_above_its_valence_band_eV": 5.98, "as_percent_of_its_gap": 90, "steps": [{"from_charge": -5, "to_charge": -4, "G₀W₀'s_level_with_the_atoms_held_eV": 4.61, "r²SCAN's_relaxation_energy_eV": 1.05, "change_in_a_larger_supercell_eV": 0.33}]}}}}, "HSE06": {"method": {"name": "HSE06 supercell at one k-point, with the atoms relaxed from where r²SCAN left them after a search in PBEsol, and from the structures that were supplied afterwards, and corrected for its size, with r²SCAN's changes of energy in a larger supercell of 168 atoms", "program": "Our DFT code, after the semilocal runs in VASP 6.6.1, with our own scripts for the search, the relaxations and the size correction", "known_error": "As it's run here, against 9 measured levels of interstitials (all in Si or Ge), this method was 0.13 eV off on average, or 12% of the gap (28% at worst), where guessing mid-gap is 26% off. Any that it didn't find in the gap (2) count as at its edge. That missed our pass mark, since it lacked over a fifth of the levels. It gave no value for 1 more. As it's run here, against 33 measured levels of 4d and 5d metals on a site (21 in Si or Ge), this method was 0.12 eV off on average, or 10% of the gap (32% at worst), and mostly too high, where guessing mid-gap is 26% off. Any that it didn't find in the gap (6) count as at its edge. That passed our mark. The tests of the method as it's run here weren't blind: the calculation, and our rules for which values count, were refined after results on those cases had been seen, though nothing was fitted to them."}, "values": {"host_band_gap_eV": 5.77, "stable_charges": null, "transition_levels": [{"charges": "+3/+2", "above_valence_band_eV": 0.65, "below_conduction_band_eV": 5.11}, {"charges": "+2/+1", "above_valence_band_eV": 3.13, "below_conduction_band_eV": 2.64}, {"charges": "+1/0", "above_valence_band_eV": 3.73, "below_conduction_band_eV": 2.03}, {"charges": "0/-3", "above_valence_band_eV": null, "below_conduction_band_eV": null}, {"charges": "-3/-5", "above_valence_band_eV": 5.36, "below_conduction_band_eV": 0.41}], "capture_of_a_carrier": {"charge_before": 1, "captures": "hole", "zero_phonon_line_eV": 3.13, "relaxation_energy_eV": 0.62, "mean_phonon_energy_meV": 87, "huang_rhys_factor": 7.1, "classical_barrier_to_nonradiative_capture_eV": 2.52, "emission_peak_if_radiative_eV": 2.5, "emission_width_at_300_K_eV": 0.57}}}, "DD-RSH-CAM": {"method": {"name": "DD-RSH-CAM supercell at one k-point, with the atoms relaxed from where r²SCAN left them after a search in PBEsol, and from the structures that were supplied afterwards, and corrected for its size, with r²SCAN's changes of energy in a larger supercell of 168 atoms", "program": "Our DFT code, after the semilocal runs in VASP 6.6.1, with our own scripts for the search, the relaxations and the size correction", "known_error": "As it's run here, against 9 measured levels of interstitials (all in Si or Ge), this method was 0.23 eV off on average, or 20% of the gap (54% at worst), and mostly too high, where guessing mid-gap is 26% off. Any that it didn't find in the gap (2) count as at its edge. That missed our pass mark, since it lacked over a fifth of the levels. It gave no value for 1 more. As it's run here, against 31 measured levels of 4d and 5d metals on a site (21 in Si or Ge), this method was 0.17 eV off on average, or 13% of the gap (32% at worst), and mostly too high, where guessing mid-gap is 25% off. Any that it didn't find in the gap (6) count as at its edge. That passed our mark. It gave no value for 2 more. The tests of the method as it's run here weren't blind: the calculation, and our rules for which values count, were refined after results on those cases had been seen, though nothing was fitted to them."}, "values": {"host_band_gap_eV": 6.87, "stable_charges": null, "transition_levels": [{"charges": "+4/+3", "above_valence_band_eV": 0.22, "below_conduction_band_eV": 6.65}, {"charges": "+3/+2", "above_valence_band_eV": 1.26, "below_conduction_band_eV": 5.61}, {"charges": "+2/+1", "above_valence_band_eV": 3.88, "below_conduction_band_eV": 3.0}, {"charges": "+1/0", "above_valence_band_eV": 4.48, "below_conduction_band_eV": 2.39}, {"charges": "0/-3", "above_valence_band_eV": null, "below_conduction_band_eV": null}, {"charges": "-3/-5", "above_valence_band_eV": 6.05, "below_conduction_band_eV": 0.82}], "capture_of_a_carrier": {"charge_before": 1, "captures": "hole", "zero_phonon_line_eV": 3.88, "relaxation_energy_eV": 0.62, "mean_phonon_energy_meV": 90, "huang_rhys_factor": 7.0, "classical_barrier_to_nonradiative_capture_eV": 4.23, "emission_peak_if_radiative_eV": 3.25, "emission_width_at_300_K_eV": 0.58}}}}, "agreement": "This defect has no settled list of stable charges in r²SCAN, HSE06 or DD-RSH-CAM, so the functionals aren't compared on those, or on whether it has donor or acceptor levels. Of the levels that can be compared, (+3/+2) differs most: r²SCAN, HSE06 and DD-RSH-CAM put it 12%, 11% and 18% of the way up their gaps, and differ by 7% of the gap. Levels that aren't settled in r²SCAN, HSE06 and DD-RSH-CAM are left out of this comparison, and may differ more. These results aren't independent: they share the structures that were supplied, the hybrids otherwise start from r²SCAN's structures and spins, or from each other's, and try no other charge, and r²SCAN takes HSE06's band edges.", "formation_energy_from_the_elements_in_mid_gap": {"about": "The guest comes from its element at 0 K, and any atom that it replaces returns to its own, so no compound limits their chemical potentials. The Fermi level is in the middle of HSE06's gap, and each method has its own lowest charge there. The elements have r²SCAN's structures and magnetic orders in each method, but for weak moments and moves worth under 0.05 eV, and any change that r²SCAN found in a larger supercell is added in each. Unless it's noted otherwise, the r²SCAN and rev-vdW-DF2 values are VASP's, shifted by our DFT code's difference from it on single points in r²SCAN. The HSE06 value comes from the same code and supercells as its levels, with no dispersion forces. The rev-vdW-DF2 value comes from single points in VASP on r²SCAN's structures and spins, at each charge within 0.5 eV of the lowest in r²SCAN. HSE06's and rev-vdW-DF2's formation energies haven't been checked against measurements. The charge in mid-gap is +2 in r²SCAN, +1 in rev-vdW-DF2.", "r²SCAN": {"program": "VASP, shifted towards our DFT code", "charge": 2, "energy_eV": 5.86}, "HSE06": {"no_value": "It isn't settled in this method."}, "rev-vdW-DF2": {"program": "VASP, shifted towards our DFT code", "charge": 1, "energy_eV": 6.03}, "agreement": {"on_the_sign": "they agree", "spread_eV": 0.17, "spread_as_percent_of_the_mean_size": 3}}, "explaining_quantities": {"about": "These are for the first supercell, and the charges that came out stable, except those whose energy is only an estimate. Each functional relaxes from the last one's structure, and stops once it's predicted to gain under 8 meV more (16 in r²SCAN, after its first step), so distances may be a few hundredths of an Å off its own minimum, or still the last one's. One k-point can split bonds that should be equal, by as much as 6% for a soft centre in a narrow gap, and so a splitting of that size doesn't show a real distortion. A guest's move off its site may be false too. Orbitals are Kohn–Sham ones at the supercell's one k-point, which misses the band edges, and count from that functional's own valence-band top with no correction for the cell's charge, so they aren't transition levels. The nearest atoms needn't all be bonded.", "host_band_edges_on_r²SCAN's_structure_with_the_mean_potentials_aligned": {"r²SCAN": {"valence_band_top_eV": 0.0, "conduction_band_bottom_eV": 4.98}, "HSE06": {"valence_band_top_eV": -0.69, "conduction_band_bottom_eV": 5.08}}, "host_static_permittivity_in_r²SCAN_principal_values": [7.8, 7.8, 7.8], "r²SCAN": {"moments_and_shares": "within VASP's atomic spheres", "by_charge": {"+4": {"is_settled": false, "nearest_atoms_Å": {"N": [2.26, 2.26, 2.26, 2.62, 2.63, 2.63, 2.66, 2.67, 2.67], "Si": [2.81, 2.82, 2.82]}, "largest_move_of_a_host_atom_Å": 0.18, "the_cell's_moment_μB": 1, "moment_on_the_guest_μB": 0.67, "highest_filled_orbital": {"eV": 0.12, "percent_on_the_guest": 67}, "lowest_empty_orbital": {"eV": 1.67, "percent_on_the_guest": 83}}, "+3": {"is_settled": false, "nearest_atoms_Å": {"N": [2.36, 2.36, 2.36, 2.36, 2.36, 2.36], "Si": [2.87, 2.87, 2.87, 2.87, 2.87, 2.87]}, "largest_move_of_a_host_atom_Å": 0.16, "the_cell's_moment_μB": 2, "moment_on_the_guest_μB": 1.41, "highest_filled_orbital": {"eV": 0.11, "percent_on_the_guest": 80}, "lowest_empty_orbital": {"eV": 1.07, "percent_on_the_guest": 86}}, "+2": {"is_settled": false, "nearest_atoms_Å": {"N": [2.39, 2.39, 2.39, 2.39, 2.39, 2.39], "Si": [2.85, 2.85, 2.85, 2.85, 2.85, 2.85]}, "largest_move_of_a_host_atom_Å": 0.12, "the_cell's_moment_μB": 3, "moment_on_the_guest_μB": 1.89, "highest_filled_orbital": {"eV": 1.26, "percent_on_the_guest": 86}, "lowest_empty_orbital": {"eV": 3.36, "percent_on_the_guest": 80}}, "+1": {"is_settled": false, "nearest_atoms_Å": {"N": [2.42, 2.42, 2.42, 2.42, 2.43, 2.43], "Si": [2.77, 2.77, 2.82, 2.82, 2.84, 2.84]}, "largest_move_of_a_host_atom_Å": 0.1, "the_cell's_moment_μB": 2, "moment_on_the_guest_μB": 1.19, "highest_filled_orbital": {"eV": 2.79, "percent_on_the_guest": 78}, "lowest_empty_orbital": {"eV": 3.52, "percent_on_the_guest": 76}}, "0": {"is_settled": false, "nearest_atoms_Å": {"N": [2.45, 2.45, 2.45, 2.45, 2.45, 2.45], "Si": [2.76, 2.76, 2.76, 2.76, 2.76, 2.76]}, "largest_move_of_a_host_atom_Å": 0.09, "the_cell's_moment_μB": 1, "moment_on_the_guest_μB": 0.55, "highest_filled_orbital": {"eV": 2.9, "percent_on_the_guest": 74}, "lowest_empty_orbital": {"eV": 4.53, "percent_on_the_guest": 74}}, "-3": {"is_settled": false, "nearest_atoms_Å": {"N": [2.0, 2.0, 2.07, 2.13], "Si": [2.32]}, "largest_move_of_a_host_atom_Å": 2.63, "the_cell's_moment_μB": 0, "highest_filled_orbital": {"eV": 1.78, "percent_on_the_guest": 23}, "lowest_empty_orbital": {"eV": 3.72, "percent_on_the_guest": 28}}, "-4": {"is_settled": false, "nearest_atoms_Å": {"N": [1.99, 1.99, 2.13, 2.14], "Si": [2.37]}, "largest_move_of_a_host_atom_Å": 2.61, "the_cell's_moment_μB": 1, "moment_on_the_guest_μB": 0.08, "highest_filled_orbital": {"eV": 2.79, "percent_on_the_guest": 23}, "lowest_empty_orbital": {"eV": 3.86, "percent_on_the_guest": 23}}, "-5": {"is_settled": false, "nearest_atoms_Å": {"N": [1.99, 1.99, 2.14, 2.15], "Si": [2.39]}, "largest_move_of_a_host_atom_Å": 2.64, "the_cell's_moment_μB": 0, "highest_filled_orbital": {"eV": 2.02, "percent_on_the_guest": 14}, "lowest_empty_orbital": {"eV": 4.06, "percent_on_the_guest": 66}}}}, "HSE06": {"moments_and_shares": "Hirshfeld's and Voronoi's, in our DFT code", "by_charge": {"+3": {"is_settled": false, "nearest_atoms_Å": {"N": [2.34, 2.34, 2.34, 2.34, 2.34, 2.34], "Si": [2.86, 2.86, 2.86, 2.86, 2.86, 2.86]}, "largest_move_of_a_host_atom_Å": 0.18, "the_cell's_moment_μB": 2, "moment_on_the_guest_μB": 1.49, "highest_filled_orbital": {"eV": 0.26, "percent_on_the_guest": 63}, "lowest_empty_orbital": {"eV": 2.2, "percent_on_the_guest": 72}}, "+2": {"is_settled": false, "nearest_atoms_Å": {"N": [2.37, 2.37, 2.37, 2.37, 2.37, 2.37], "Si": [2.85, 2.85, 2.85, 2.85, 2.85, 2.85]}, "largest_move_of_a_host_atom_Å": 0.15, "the_cell's_moment_μB": 3, "moment_on_the_guest_μB": 2.15, "highest_filled_orbital": {"eV": 1.61, "percent_on_the_guest": 72}, "lowest_empty_orbital": {"eV": 4.42, "percent_on_the_guest": 48}}, "+1": {"is_settled": false, "nearest_atoms_Å": {"N": [2.39, 2.4, 2.4, 2.4, 2.41, 2.41], "Si": [2.77, 2.77, 2.82, 2.82, 2.83, 2.83]}, "largest_move_of_a_host_atom_Å": 0.12, "the_cell's_moment_μB": 2, "moment_on_the_guest_μB": 1.41, "highest_filled_orbital": {"eV": 3.16, "percent_on_the_guest": 52}, "lowest_empty_orbital": {"eV": 4.62, "percent_on_the_guest": 45}}, "0": {"is_settled": false, "nearest_atoms_Å": {"N": [2.43, 2.43, 2.43, 2.44, 2.44, 2.44], "Si": [2.75, 2.76, 2.76, 2.76, 2.76, 2.76]}, "largest_move_of_a_host_atom_Å": 0.09, "the_cell's_moment_μB": 1, "moment_on_the_guest_μB": 0.72, "highest_filled_orbital": {"eV": 3.29, "percent_on_the_guest": 50}, "lowest_empty_orbital": {"eV": 5.56, "percent_on_the_guest": 43}}, "-3": {"is_settled": false, "nearest_atoms_Å": {"N": [1.98, 1.98, 2.06, 2.12], "Si": [2.32]}, "largest_move_of_a_host_atom_Å": 2.63, "the_cell's_moment_μB": 0, "highest_filled_orbital": {"eV": 2.0, "percent_on_the_guest": 14}, "lowest_empty_orbital": {"eV": 4.59, "percent_on_the_guest": 13}}, "-5": {"is_settled": false, "nearest_atoms_Å": {"N": [1.99, 1.99, 2.14, 2.14], "Si": [2.4]}, "largest_move_of_a_host_atom_Å": 2.64, "the_cell's_moment_μB": 0, "highest_filled_orbital": {"eV": 2.25, "percent_on_the_guest": 8}, "lowest_empty_orbital": {"eV": 4.98, "percent_on_the_guest": 37}}}}, "DD-RSH-CAM": {"moments_and_shares": "Hirshfeld's and Voronoi's, in our DFT code", "by_charge": {"+4": {"is_settled": false, "nearest_atoms_Å": {"N": [2.23, 2.23, 2.23, 2.61, 2.61, 2.62, 2.65, 2.65, 2.65]}, "largest_move_of_a_host_atom_Å": 0.19, "the_cell's_moment_μB": 1, "moment_on_the_guest_μB": 0.79, "highest_filled_orbital": {"eV": 0.24, "percent_on_the_guest": 52}, "lowest_empty_orbital": {"eV": 3.85, "percent_on_the_guest": 64}}, "+3": {"is_settled": false, "nearest_atoms_Å": {"N": [2.34, 2.34, 2.34, 2.34, 2.34, 2.34], "Si": [2.86, 2.86, 2.86, 2.86, 2.86, 2.86]}, "largest_move_of_a_host_atom_Å": 0.18, "the_cell's_moment_μB": 2, "moment_on_the_guest_μB": 1.51, "highest_filled_orbital": {"eV": 0.12, "percent_on_the_guest": 63}, "lowest_empty_orbital": {"eV": 3.35, "percent_on_the_guest": 72}}, "+2": {"is_settled": false, "nearest_atoms_Å": {"N": [2.37, 2.37, 2.37, 2.37, 2.37, 2.37], "Si": [2.85, 2.85, 2.85, 2.85, 2.85, 2.85]}, "largest_move_of_a_host_atom_Å": 0.15, "the_cell's_moment_μB": 3, "moment_on_the_guest_μB": 2.18, "highest_filled_orbital": {"eV": 1.67, "percent_on_the_guest": 73}, "lowest_empty_orbital": {"eV": 5.63, "percent_on_the_guest": 45}}, "+1": {"is_settled": false, "nearest_atoms_Å": {"N": [2.4, 2.4, 2.4, 2.4, 2.41, 2.41], "Si": [2.77, 2.77, 2.82, 2.82, 2.83, 2.83]}, "largest_move_of_a_host_atom_Å": 0.12, "the_cell's_moment_μB": 2, "moment_on_the_guest_μB": 1.44, "highest_filled_orbital": {"eV": 3.44, "percent_on_the_guest": 53}, "lowest_empty_orbital": {"eV": 5.82, "percent_on_the_guest": 43}}, "0": {"is_settled": false, "nearest_atoms_Å": {"N": [2.43, 2.43, 2.43, 2.44, 2.44, 2.44], "Si": [2.76, 2.76, 2.76, 2.76, 2.76, 2.76]}, "largest_move_of_a_host_atom_Å": 0.09, "the_cell's_moment_μB": 1, "moment_on_the_guest_μB": 0.73, "highest_filled_orbital": {"eV": 3.57, "percent_on_the_guest": 51}, "lowest_empty_orbital": {"eV": 6.72, "percent_on_the_guest": 39}}, "-3": {"is_settled": false, "nearest_atoms_Å": {"N": [1.99, 1.99, 2.06, 2.13], "Si": [2.32]}, "largest_move_of_a_host_atom_Å": 2.64, "the_cell's_moment_μB": 0, "highest_filled_orbital": {"eV": 2.18, "percent_on_the_guest": 14}, "lowest_empty_orbital": {"eV": 5.66, "percent_on_the_guest": 13}}, "-5": {"is_settled": false, "nearest_atoms_Å": {"N": [1.98, 1.99, 2.14, 2.14], "Si": [2.41]}, "largest_move_of_a_host_atom_Å": 2.65, "the_cell's_moment_μB": 0, "highest_filled_orbital": {"eV": 2.54, "percent_on_the_guest": 7}, "lowest_empty_orbital": {"eV": 6.1, "percent_on_the_guest": 36}}}}}, "structure": {"host": {"relaxed_in": "r²SCAN", "relaxed_by": "our DFT code", "cell": {"a": 7.606, "c": 2.906}, "sites": [["Si", "6h", 0.1754, 0.406, 0.25], ["N", "2c", "1/3", "2/3", 0.25], ["N", "6h", 0.3303, 0.2991, 0.25]], "starting_structure": "a measured one from the Crystallography Open Database"}, "defect_in_r²SCAN": {"supercell_vectors_Å": [[3.803, -6.587, 5.812], [-7.606, 0.0, 5.812], [-3.803, -6.587, -5.812]], "the_16_nearest_atoms_from_the_guest_by_charge_Å": {"+4, not settled": [["N", 2.25, -0.18, 0.02], ["N", -1.28, -1.85, 0.02], ["N", -0.97, 2.04, 0.02], ["N", 0.93, -2.02, -1.39], ["N", -2.22, 0.2, -1.39], ["N", 1.29, 1.83, -1.39], ["N", 0.94, -2.03, 1.43], ["N", -2.24, 0.2, 1.43], ["N", 1.29, 1.84, 1.43], ["Si", 0.26, -2.8, 0.02], ["Si", -2.56, 1.18, 0.02], ["Si", 2.3, 1.63, 0.02], ["Si", 2.48, -1.16, -1.47], ["Si", -2.25, -1.56, -1.47], ["Si", -0.23, 2.73, -1.47], ["Si", 2.47, -1.15, 1.52]], "+3, not settled": [["N", 0.95, -2.04, -0.71], ["N", 1.29, 1.85, -0.71], ["N", -0.95, 2.04, 0.71], ["N", 2.24, -0.2, 0.71], ["N", -2.24, 0.19, -0.71], ["N", -1.29, -1.84, 0.71], ["Si", 2.51, -1.17, -0.76], ["Si", 2.26, 1.59, 0.76], ["Si", -0.25, 2.75, -0.76], ["Si", -2.51, 1.16, 0.76], ["Si", 0.24, -2.76, 0.76], ["Si", -2.27, -1.59, -0.76], ["N", 2.4, -0.21, -2.19], ["N", -2.4, 0.21, 2.19], ["N", 1.38, 1.97, 2.2], ["N", -1.39, -1.97, -2.19]], "+2, not settled": [["N", -1.31, -1.87, -0.71], ["N", 0.96, -2.07, 0.71], ["N", -2.28, 0.2, 0.71], ["N", 2.28, -0.2, -0.71], ["N", 1.31, 1.87, 0.71], ["N", -0.96, 2.07, -0.71], ["Si", 0.24, -2.74, -0.76], ["Si", -0.24, 2.74, 0.76], ["Si", -2.49, 1.17, -0.76], ["Si", 2.49, -1.17, 0.76], ["Si", 2.25, 1.57, -0.76], ["Si", -2.25, -1.57, 0.76], ["N", 1.03, -2.21, -2.2], ["N", 2.43, -0.21, 2.2], ["N", 1.4, 2.0, -2.2], ["N", -1.4, -2.0, 2.2]], "+1, not settled": [["N", -2.3, 0.23, 0.72], ["N", 2.3, -0.23, -0.72], ["N", -0.97, 2.1, -0.73], ["N", 0.97, -2.1, 0.73], ["N", -1.33, -1.89, -0.74], ["N", 1.33, 1.89, 0.74], ["Si", 2.18, 1.53, -0.76], ["Si", -2.19, -1.53, 0.76], ["Si", -0.24, 2.7, 0.77], ["Si", 0.24, -2.7, -0.77], ["Si", -2.47, 1.17, -0.76], ["Si", 2.47, -1.17, 0.76], ["N", -2.43, 0.21, -2.2], ["N", 2.43, -0.21, 2.2], ["N", -1.05, 2.23, 2.22], ["N", 1.05, -2.23, -2.22]], "0, not settled": [["N", -1.36, -1.9, -0.74], ["N", -0.97, 2.13, -0.74], ["N", 2.32, -0.23, -0.74], ["N", 1.36, 1.9, 0.75], ["N", 0.97, -2.12, 0.75], ["N", -2.32, 0.23, 0.75], ["Si", 0.23, -2.64, -0.76], ["Si", -2.41, 1.12, -0.76], ["Si", 2.18, 1.52, -0.76], ["Si", -0.23, 2.64, 0.77], ["Si", -2.18, -1.52, 0.77], ["Si", 2.41, -1.12, 0.77], ["N", -2.47, 0.2, -2.23], ["N", 1.41, 2.04, -2.23], ["N", 1.06, -2.24, -2.23], ["N", -1.41, -2.04, 2.24]], "-3, not settled": [["N", 0.55, 0.69, -1.79], ["N", 0.51, 0.72, 1.79], ["N", -1.23, -1.66, -0.01], ["N", 1.55, -1.46, -0.01], ["Si", -1.95, 1.26, -0.01], ["Si", -0.13, 2.3, -1.37], ["Si", -0.13, 2.33, 1.36], ["Si", 0.19, -0.37, 3.0], ["Si", 0.22, -0.39, -3.0], ["N", 2.9, 0.98, -0.01], ["Si", -2.06, -1.95, 1.44], ["Si", 3.09, -0.76, -0.01], ["Si", -2.06, -1.96, -1.46], ["Si", 1.28, -3.12, -0.01], ["N", -1.27, -1.36, 2.88], ["N", -1.22, -1.38, -2.89]], "-4, not settled": [["N", 0.45, 0.67, 1.82], ["N", 0.48, 0.64, -1.82], ["N", 1.47, -1.54, -0.01], ["N", -1.32, -1.68, -0.02], ["Si", -2.1, 1.09, -0.01], ["Si", -0.23, 2.21, -1.3], ["Si", -0.23, 2.24, 1.29], ["N", 2.78, 0.92, -0.01], ["Si", 0.11, -0.46, -3.0], ["Si", 0.1, -0.44, 3.0], ["Si", 2.99, -0.82, -0.01], ["Si", -2.15, -1.99, 1.42], ["Si", -2.15, -2.0, -1.45], ["Si", 1.18, -3.2, 0.0], ["N", -1.37, -1.41, 2.88], ["N", -1.33, -1.44, -2.9]], "-5, not settled": [["N", 0.49, 0.64, -1.82], ["N", 0.48, 0.66, 1.82], ["N", -1.31, -1.69, -0.02], ["N", 1.5, -1.54, -0.01], ["Si", -2.19, 0.95, 0.0], ["Si", -0.18, 2.2, -1.29], ["Si", -0.19, 2.22, 1.27], ["N", 2.82, 0.93, -0.02], ["Si", 0.14, -0.44, 3.0], ["Si", 0.14, -0.46, -3.01], ["Si", 3.01, -0.8, -0.01], ["Si", -2.12, -2.01, 1.43], ["Si", -2.12, -2.03, -1.48], ["Si", 1.21, -3.19, -0.01], ["N", -1.32, -1.42, 2.89], ["N", -1.28, -1.46, -2.92]]}}}, "notes": {"on all the methods": ["Charges from +5 to −5 were calculated, in a supercell of 84 atoms whose images lie 9.6 Å apart. There, at one mean-value k-point, away from Γ, VASP relaxed 102 defect structures with PBEsol, and then, with r²SCAN, the best at each charge that the defect held. A relaxation stops, often at its first step in the second functional, once it is predicted to gain under 4 meV more in the first or 8 meV in the second (16 after its first step), and that gain is counted. One that runs out of steps may have up to 50 meV left. The size correction (after Kumagai and Oba) uses a static permittivity of 7.7 to 7.8 by axis. Of the structures in PBEsol, 72 began from random places, at charges of +4, +3, +2, +1, 0 and −1. Where PBEsol left other forms near the best there, the lowest few were relaxed in r²SCAN too. Last, three in PBEsol began from the best structure of a nearby charge. That stage found no clearly lower state that is counted. After all that, nine more structures were supplied, since other runs of ours suggested a lower state or a further stable charge. At −2, −3, −4 and −5 there were four from a separate search of ours for the same defect, in r²SCAN and HSE06, whose moves of the atoms were copied from a wider supercell. At −3 there was one that we had relaxed from the structure that was supplied at the next charge. At −2, −3, −4 and −5 there were four that we had reached by relaxations, at this charge or others, from a starting structure with the guest in a host atom's place and that atom beside it. Each was relaxed in r²SCAN in the first supercell and, if it was sound there, in the larger one, which decides. That lowered r²SCAN's own state by 2.25 eV at −2 and 4.69 eV at −3. At −4 and −5 it gave the only state that the defect holds by itself in r²SCAN. This study's search in PBEsol hadn't reached −4 and −5. Each form that we had reached so was also tried in PBEsol at any nearby charge where it seemed promising, and only the best were supplied.", "But for what was supplied, only its likeliest places and some random ones were calculated, so a lower one may have been missed.", "A guest that takes a host atom's site, and leaves that atom between the others, can count as this defect too, but the search often misses such forms. The values aren't compared with those of the two as separate defects, which may cost less.", "Only the nearest neighbours are listed, so longer bonds may be left out.", "Every value leaves out spin–orbit coupling, which in r²SCAN hardly changes the host's gap. It is strong in the 5d shell of Ta, so any level or spin that involves that shell is less sure.", "The host was relaxed with its symmetry kept. On a coarser k-mesh that both codes took, VASP's gap with the supercell's PAW files differs from our DFT code's in HSE06 by −0.003 eV (−0.1%), and in DD-RSH-CAM by +0.005 eV (+0.1%).", "DD-RSH-CAM's share of exact exchange comes from the electronic permittivity in r²SCAN, and wasn't made self-consistent. Fitted to the screening in the random-phase approximation on r²SCAN's bands, its inverse range is 1.46 Å⁻¹.", "The search can still miss a lower structure. In 91 settled defects of a random sample, twelve further random starting structures at each charge that they held lowered the least energy at some Fermi level by over 0.1 eV in 11, in r²SCAN's first supercell. The median of those falls was 0.4 eV (17% of the gap), and the largest 1.9 eV. Counting unstable charges too, 27 of 424 states fell by over 0.1 eV. This record's values include no such further random structures.", "To scale any error here, 0.1 eV is 1.7% of this crystal's gap in HSE06. The tests and other runs of ours that the methods' notes cite mostly used earlier builds of the programs."], "on r²SCAN": ["Aligned by the mean electrostatic potential, HSE06's valence-band top lies 0.69 eV below r²SCAN's, and its conduction-band bottom 0.10 eV above r²SCAN's, whose gap is 4.98 eV with the supercell's settings. Unless it is said below, a deep level stays put while those edges move, so its depth changes by that edge's shift.", "With r²SCAN, VASP also relaxed the states that are stable or nearly so in a larger supercell, of 168 atoms whose images lie 13.2 Å apart, and corrected them likewise. That changed their energies by +0.01 eV at +4, +0.12 eV at +3, +0.05 eV at +2, +0.02 eV at +1, 0.00 eV at 0, 0.00 eV at −1, +0.02 eV at −2, +0.26 eV at −3, +0.51 eV at −4 and +0.84 eV at −5. The results include those changes, while the structures and the relaxation that follows a capture are the first cell's. Any other charge takes the change of the nearest one that was repeated. Counting from the valence-band top, the first cell alone gave (+3/+2) at 0.80 eV; (+2/+1) at 3.16 eV; (+1/0) at 3.72 eV; (0/−3) at 4.49 eV; (−3/−5) at 5.16 eV. Not all of that is settled. A still larger cell might move (+4/+3), (−3/−4) and (−4/−5) by up to as much again, either way.", "At a charge of +3, with two unpaired electrons and 92% of the atoms' spin on one Ta, it has 6 N at 2.36 Å and 6 Si at 2.87 Å. At a charge of +2, with three unpaired electrons and 90% of the atoms' spin on one Ta, it has 6 N at 2.39 Å and 6 Si at 2.85 Å. At a charge of +4, with one unpaired electron and 91% of the atoms' spin on one Ta, it has 9 N at 2.26 to 2.67 Å. At a charge of +1, with two unpaired electrons and 89% of the atoms' spin on one Ta, it has 6 N at 2.42 Å and 6 Si at 2.77 to 2.84 Å. At a charge of 0, with one unpaired electron and 90% of the atoms' spin on one Ta, it has 6 N at 2.45 Å and 6 Si at 2.76 Å.", "From its element at 0 K, whatever else that would form, it costs 0.80 eV less.", "At a charge of +1 the defect can capture a hole from the valence-band top, which frees 3.13 eV. The atoms then move, by 0.9 amu^½ Å in mass-weighted distance, and give 0.65 eV to phonons, so the emission peaks at 2.48 eV. Of that relaxation, 0.25 eV is the correction for the cell's size, mostly for the ions' polarisation beyond it. The motion and its forces are only those within the cell. By the forces that set off that motion, the phonons' mean energy is 88 meV, and so the Huang–Rhys factor is 7.4. That makes the band 0.57 eV wide at half its height in the cold, and 0.58 eV at 300 K. The two states' parabolas cross 2.3 eV up, which is the classical barrier to capture without light. Any error in HSE06's gap passes into these energies. Stiff modes rule the phonons' mean energy, so the Huang–Rhys factor is a lower bound. This isn't the light of a transition within Ta's own d or f shells, which wasn't calculated. The hole is taken from its band's edge, though by this method it first traps itself in this crystal, by 0.16 eV, which would lower the zero-phonon line by as much. In our tests of an earlier version of this method in GaN, emission peaks were 0.15 to 0.9 eV too low, or 4 to 26% of its gap.", "Where Ta has a partly filled d or f shell, its levels are less sure, since r²SCAN misplaces such a shell. That near the valence-band top, and at so high a charge, (+4/+3) may not lie in the gap at all, given the error of the correction for the cell's size. That near the conduction-band bottom, and at so high a charge, (−4/−5) may not lie in the gap at all, given the error of the correction for the cell's size. At a charge of −5 the correction for the cell's size is 3.5 eV. It takes the charge as a point, and hasn't been tested here at so high a charge, so what rests on that state is less sure than usual. The study stops at a charge of −5, though the defect may have room for more electrons. So a level may be missing, and the formation energy too high where the Fermi level is high.", "The closed shell at a charge of −1 came out unstable beside a stable open one, from whose structure it may not have been started. So a lower form or spin of it may have been missed, and its energy and levels aren't settled.", "These numbers aren't settled, and are only for information. The charges that came out stable are +4, +3, +2, +1, 0, −3, −4 and −5. With the Fermi level at the valence-band top, the formation energy came out at 12.91 eV at a charge of −1. Counted from the valence-band top, the runs put the level (0/−3) at 4.58 eV.", "N₂ is taken as no richer than at 1000 K and 1 bar, and all else is at 0 K.", "At a charge of +5, where it isn't stable, the last carriers may be the band's own, which only so small a cell holds near the defect. The size correction reaches 7.1 eV in the first supercell, so the energy at a charge of +5, +4, +3, −4 and −5 is less sure. The level (+4/+3) lies inside r²SCAN's own valence band, and would leave the gap if it moved with that edge to HSE06's. By this method, the last hole at a charge of +4 is bound hardly more deeply, if at all, than one that traps itself in the perfect crystal, which gains 0.16 eV with its self-interaction avoided. So it may belong or pass to the host, and that charge may not be stable. By this method, the last electron at a charge of −4 and −5 is bound hardly more deeply, if at all, than one that traps itself in the perfect crystal, which gains perhaps 0.28 eV with its self-interaction avoided. So it may belong or pass to the host, and those charges may not be stable. The charge −4 is stable by only 0.03 eV, which is within this method's error, so it may not be stable at all. Its structure at a charge of −1, −3, −4 and −5 isn't described here, and may differ by bonds that are broken or made. HSE06 often makes so wide a gap too narrow, by a few tenths of an eV or, in the widest, by over 2 eV, so levels may lie further from one edge or both than is given, and one just inside the true gap may be missed. The edges' error also passes into the formation energies of charged states, and of those with a shallow or localised carrier.", "The chemical potentials rest on energies at 0 K in r²SCAN, by our DFT code, of the elements, the host and any competing phases, each relaxed within its symmetry and searched for lower magnetic states in small cells. Those phases were picked from lists of known and predicted crystals by earlier calculations and learned potentials' estimates, so one may have been missed. Unmeasured cells that seem to be only the host with a little of the guest weren't counted.", "At a charge of −3, −4 and −5 it has in effect taken one Si's site in the first supercell, so the atom without a site is the host's."], "on HSE06": ["Our DFT code then relaxed the perfect cell and 18 of the defect's structures in HSE06, on the same lattice. The perfect cell's atoms hardly moved. The valence-band top and the gap of 5.77 eV are HSE06's by our DFT code for the crystal's own cell, whose atoms were relaxed likewise, but on a k-mesh and with its symmetry kept. That hardly changed the gap.", "The study in r²SCAN has these doubts. The closed shell at a charge of −1 came out unstable beside a stable open one, from whose structure it may not have been started. So a lower form or spin of it may have been missed, and its energy and levels aren't settled. The hybrid started only from what was supplied, and from that study's structures, so a level beside a charge of −1 isn't settled here either.", "At each structure's end our DFT code searched for a lower electronic state, with the net spin free. The atoms were held in that search, so it can miss a state that is lower only once they have moved. For the states that count it found none more than 0.03 eV lower.", "Last, this hybrid relaxed the defect straight from each supplied structure. At −2, −3, −4 and −5 that gave the state that counts, whose gain on relaxing is from there.", "With r²SCAN, VASP also relaxed the states that are stable or nearly so in a larger supercell, of 168 atoms whose images lie 13.2 Å apart, and corrected them likewise. That changed their energies by +0.01 eV at +4, +0.12 eV at +3, +0.05 eV at +2, +0.02 eV at +1, 0.00 eV at 0, 0.00 eV at −1, +0.02 eV at −2, +0.26 eV at −3, +0.51 eV at −4 and +0.84 eV at −5. HSE06 wasn't run in that cell, and its energies at those charges are given the same changes. A still larger cell might move a level by up to as much again, either way. Any other charge takes the change of the nearest one that was repeated.", "As the Fermi level rises through the gap, the defect's charge seems to go from +3 to +2, then +1, then 0, then −3, then −5. (+3/+2) lies 0.65 eV above the valence-band top and 5.11 eV below the conduction-band bottom. (+2/+1) lies 3.13 eV above the valence-band top and 2.64 eV below the conduction-band bottom. (+1/0) lies 3.73 eV above the valence-band top and 2.03 eV below the conduction-band bottom. (0/−3) isn't settled, and came out 4.50 eV above the valence-band top and 1.27 eV below the conduction-band bottom. It takes more than one electron at once (negative U), and there the charge −1 lies 0.70 eV higher and −2 lies 0.23 eV higher. (−3/−5) lies 5.36 eV above the valence-band top and 0.41 eV below the conduction-band bottom. It takes more than one electron at once, but there the charge −4 lies 0.02 eV higher, so near that a negative U isn't shown.", "Counting from the valence-band top, the study from r²SCAN's energies, in the same gap, has (+4/+3) at 0.02 eV; (+3/+2) at 0.72 eV; (+2/+1) at 3.13 eV; (+1/0) at 3.70 eV; (0/−3) at 4.58 eV; (−3/−4) at 5.42 eV; (−4/−5) at 5.47 eV. Not all of that study's levels are settled.", "At a charge of +3, with two unpaired electrons and 74% of the atoms' spin on one Ta, it has 6 N at 2.34 Å. At a charge of +2, with three unpaired electrons and 71% of the atoms' spin on one Ta, it has 6 N at 2.37 Å and 6 Si at 2.85 Å. At a charge of +1, with two unpaired electrons and 71% of the atoms' spin on one Ta, it has 6 N at 2.40 Å and 6 Si at 2.77 to 2.83 Å. At a charge of 0, with one unpaired electron and 73% of the atoms' spin on one Ta, it has 6 N at 2.43 Å and 6 Si at 2.76 Å. At a charge of −3, it has 4 N at 1.98 to 2.12 Å and 1 Si at 2.32 Å, and one Si atom has moved 2.6 Å away from it.", "The defect's own relaxation in HSE06 gained 0.04 eV at +5, 0.03 eV at +4, 0.02 eV at +3, 0.02 eV at +2, 0.01 eV at +1, 0.01 eV at 0, 0.01 eV at −1, 0.01 eV at −2, 0.01 eV at −3, 0.41 eV at −4 and 0.02 eV at −5.", "At a charge of +1 the defect can capture a hole from the valence-band top, which frees 3.13 eV. The atoms then move, by 0.9 amu^½ Å in mass-weighted distance, and give 0.62 eV to phonons, so the emission peaks at 2.50 eV. Of that relaxation, 0.26 eV is the correction for the cell's size, mostly for the ions' polarisation beyond it. The motion and its forces are only those within the cell. By the forces that set off that motion, the phonons' mean energy is 87 meV, and so the Huang–Rhys factor is 7.1. That makes the band 0.55 eV wide at half its height in the cold, and 0.57 eV at 300 K. The two states' parabolas cross 2.5 eV up, which is the classical barrier to capture without light. Any error in HSE06's gap passes into these energies. Stiff modes rule the phonons' mean energy, so the Huang–Rhys factor is a lower bound. This isn't the light of a transition within Ta's own d or f shells, which wasn't calculated. This hybrid's light, as it's calculated here, wasn't checked against measurement.", "Where Ta has a partly filled d or f shell, its levels are less sure, since its starting structures and spins come mostly from semilocal functionals, and a hybrid too can misplace such a shell. At a charge of −5 the correction for the cell's size is 4.2 eV. It takes the charge as a point, and hasn't been tested here at so high a charge, so what rests on that state is less sure than usual. The study stops at a charge of −5, though the defect may have room for more electrons. So a level may be missing where the Fermi level is high.", "In the study in r²SCAN, the last electron at a charge of −5 is bound hardly more deeply, if at all, than one that traps itself in the perfect crystal, which gains perhaps 0.28 eV with its self-interaction avoided. So it may belong or pass to the host, and that charge may not be stable. HSE06 often makes so wide a gap too narrow, by a few tenths of an eV or, in the widest, by over 2 eV, so levels may lie further from one edge or both than is given, and one just inside the true gap may be missed.", "At a charge of −3 and −5 it has in effect taken one Si's site in the first supercell, so the atom without a site is the host's."], "on DD-RSH-CAM": ["Our DFT code then relaxed the perfect cell and 18 of the defect's structures in DD-RSH-CAM, on the same lattice. The perfect cell's atoms moved by up to 0.01 Å, which gained 0.00 eV, and the defect's structures were given the same moves beforehand. The valence-band top and the gap of 6.87 eV are DD-RSH-CAM's by our DFT code for the crystal's own cell, whose atoms were relaxed likewise, but on a k-mesh and with its symmetry kept. That hardly changed the gap. DD-RSH-CAM's share of exact exchange falls from 100% at short range to 25% at long range, which is the inverse of the crystal's electronic permittivity, and is half way between at 0.3 Å.", "The study in r²SCAN has these doubts. The closed shell at a charge of −1 came out unstable beside a stable open one, from whose structure it may not have been started. So a lower form or spin of it may have been missed, and its energy and levels aren't settled. The hybrid started only from what was supplied, and from that study's structures, so a level beside a charge of −1 isn't settled here either.", "At each structure's end our DFT code searched for a lower electronic state, with the net spin free. The atoms were held in that search, so it can miss a state that is lower only once they have moved. For the states that count it found none more than 0.03 eV lower.", "Last, this hybrid relaxed the defect straight from each supplied structure. At −2, −3, −4 and −5 that gave the state that counts, whose gain on relaxing is from there.", "With r²SCAN, VASP also relaxed the states that are stable or nearly so in a larger supercell, of 168 atoms whose images lie 13.2 Å apart, and corrected them likewise. That changed their energies by +0.01 eV at +4, +0.12 eV at +3, +0.05 eV at +2, +0.02 eV at +1, 0.00 eV at 0, 0.00 eV at −1, +0.02 eV at −2, +0.26 eV at −3, +0.51 eV at −4 and +0.84 eV at −5. DD-RSH-CAM wasn't run in that cell, and its energies at those charges are given the same changes. A still larger cell might move a level by up to as much again, either way. Any other charge takes the change of the nearest one that was repeated.", "As the Fermi level rises through the gap, the defect's charge seems to go from +4 to +3, then +2, then +1, then 0, then −3, then −5. (+4/+3) lies 0.22 eV above the valence-band top and 6.65 eV below the conduction-band bottom. (+3/+2) lies 1.26 eV above the valence-band top and 5.61 eV below the conduction-band bottom. (+2/+1) lies 3.88 eV above the valence-band top and 3.00 eV below the conduction-band bottom. (+1/0) lies 4.48 eV above the valence-band top and 2.39 eV below the conduction-band bottom. (0/−3) isn't settled, and came out 5.28 eV above the valence-band top and 1.59 eV below the conduction-band bottom. It takes more than one electron at once (negative U), and there the charge −1 lies 0.71 eV higher and −2 lies 0.21 eV higher. (−3/−5) lies 6.05 eV above the valence-band top and 0.82 eV below the conduction-band bottom. It takes more than one electron at once, but there the charge −4 lies 0.02 eV higher, so near that a negative U isn't shown.", "Counting from the valence-band top, the study from r²SCAN's energies, in HSE06's gap of 5.8 eV, has (+4/+3) at 0.02 eV; (+3/+2) at 0.72 eV; (+2/+1) at 3.13 eV; (+1/0) at 3.70 eV; (0/−3) at 4.58 eV; (−3/−4) at 5.42 eV; (−4/−5) at 5.47 eV. That puts (+4/+3) 5.75 eV, (+3/+2) 5.04 eV, (+2/+1) 2.64 eV, (+1/0) 2.07 eV, (0/−3) 1.19 eV, (−3/−4) 0.35 eV and (−4/−5) 0.29 eV below HSE06's conduction-band bottom. Not all of that study's levels are settled.", "At a charge of +3, with two unpaired electrons and 76% of the atoms' spin on one Ta, it has 6 N at 2.34 Å. At a charge of +4, with one unpaired electron and 79% of the atoms' spin on one Ta, it has 9 N at 2.23 to 2.65 Å. At a charge of +2, with three unpaired electrons and 73% of the atoms' spin on one Ta, it has 6 N at 2.37 Å and 6 Si at 2.85 Å. At a charge of +1, with two unpaired electrons and 72% of the atoms' spin on one Ta, it has 6 N at 2.40 Å and 6 Si at 2.77 to 2.83 Å. At a charge of 0, with one unpaired electron and 73% of the atoms' spin on one Ta, it has 6 N at 2.44 Å and 6 Si at 2.76 Å.", "The defect's own relaxation in DD-RSH-CAM gained 0.05 eV at +5, 0.03 eV at +4, 0.02 eV at +3, 0.02 eV at +2, 0.01 eV at +1, 0.01 eV at 0, 0.01 eV at −1, 0.03 eV at −2, 0.02 eV at −3, 0.44 eV at −4 and 0.04 eV at −5.", "At a charge of +1 the defect can capture a hole from the valence-band top, which frees 3.88 eV. The atoms then move, by 0.9 amu^½ Å in mass-weighted distance, and give 0.62 eV to phonons, so the emission peaks at 3.25 eV. Of that relaxation, 0.27 eV is the correction for the cell's size, mostly for the ions' polarisation beyond it. The motion and its forces are only those within the cell. By the forces that set off that motion, the phonons' mean energy is 90 meV, and so the Huang–Rhys factor is 7.0. That makes the band 0.56 eV wide at half its height in the cold, and 0.58 eV at 300 K. The two states' parabolas cross 4.2 eV up, which is the classical barrier to capture without light. Any error in DD-RSH-CAM's gap passes into these energies. Stiff modes rule the phonons' mean energy, so the Huang–Rhys factor is a lower bound. This isn't the light of a transition within Ta's own d or f shells, which wasn't calculated. This hybrid's light, as it's calculated here, wasn't checked against measurement.", "Where Ta has a partly filled d or f shell, its levels are less sure, since its starting structures and spins come mostly from semilocal functionals, and a hybrid too can misplace such a shell. That near the valence-band top, and at so high a charge, (+4/+3) may not lie in the gap at all, given the error of the correction for the cell's size. At a charge of −5 the correction for the cell's size is 4.2 eV. It takes the charge as a point, and hasn't been tested here at so high a charge, so what rests on that state is less sure than usual. The study stops at a charge of −5, though the defect may have room for more electrons. So a level may be missing where the Fermi level is high.", "In the study in r²SCAN, the last hole at a charge of +4 is bound hardly more deeply, if at all, than one that traps itself in the perfect crystal, which gains 0.16 eV with its self-interaction avoided. So it may belong or pass to the host, and that charge may not be stable. In the study in r²SCAN, the last electron at a charge of −5 is bound hardly more deeply, if at all, than one that traps itself in the perfect crystal, which gains perhaps 0.28 eV with its self-interaction avoided. So it may belong or pass to the host, and that charge may not be stable.", "At a charge of −3 and −5 it has in effect taken one Si's site in the first supercell, so the atom without a site is the host's."]}, "run_times": ["HSE06 single point, with a search for lower states, in our DFT code (84 atoms): 217 s on 8 vCPUs (AMD EPYC).", "HSE06 relaxation, with a search for lower states, in our DFT code, 2 runs (84 to 85 atoms): 79 to 408 s each on 8 vCPUs (AMD EPYC).", "HSE06 band edges of the host in our DFT code (14 atoms): 9 s on 16 vCPUs (AMD EPYC).", "HSE06 relaxation of the host's own cell in our DFT code (14 atoms): 15 s on 8 vCPUs (AMD EPYC).", "HSE06 band edges of the host in our DFT code (14 atoms): 36 s on 8 vCPUs (Intel Xeon).", "HSE06 relaxation, with a search for lower states, in our DFT code, 7 runs (85 atoms): 21 to 30 s each on one H200.", "HSE06 relaxation, with a search for lower states, in our DFT code, 10 runs (85 atoms): 15 to 24 s each on one H100.", "DD-RSH-CAM single point, with a search for lower states, in our DFT code (84 atoms): 264 s on 8 vCPUs (AMD EPYC).", "DD-RSH-CAM relaxation, with a search for lower states, in our DFT code, 2 runs (84 to 85 atoms): 142 to 713 s each on 8 vCPUs (AMD EPYC).", "DD-RSH-CAM band edges of the host in our DFT code (14 atoms): 12 s on 16 vCPUs (AMD EPYC).", "DD-RSH-CAM relaxation of the host's own cell in our DFT code (14 atoms): 55 s on 8 vCPUs (Intel Xeon).", "DD-RSH-CAM band edges of the host in our DFT code (14 atoms): 49 s on 8 vCPUs (Intel Xeon).", "DD-RSH-CAM relaxation, with a search for lower states, in our DFT code, 7 runs (85 atoms): 28 to 44 s each on one H200.", "DD-RSH-CAM relaxation, with a search for lower states, in our DFT code, 10 runs (85 atoms): 24 to 54 s each on one H100.", "HSE06 single point, with a search for lower states, in our DFT code (85 atoms): 15 s on one H200.", "DD-RSH-CAM single point, with a search for lower states, in our DFT code (85 atoms): 24 s on one H200.", "HSE06 single point of a reference in our DFT code (1 atoms): 34 s on 8 vCPUs (AMD EPYC).", "r²SCAN single point, with a search for lower states, in our DFT code, 9 runs (84 to 85 atoms): 31 to 123 s each on 8 vCPUs (AMD EPYC, AMD EPYC 9755, Intel Xeon).", "r²SCAN single point of a reference in our DFT code (1 atoms): 5 s on 8 vCPUs (AMD EPYC).", "G₀W₀ of the host in our DFT code (14 atoms): 8 s on 16 vCPUs (AMD EPYC).", "G₀W₀ of a doped supercell in our DFT code, 3 runs (85 atoms): 39 to 135 s each on 16 vCPUs (AMD EPYC, AMD EPYC 9755)."]}